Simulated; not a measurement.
{"film": "amorphous InGaZnO₄", "defect": "one added H", "method": "Plane-wave PAW DFT in VASP 6.6.1, with the potentials In_d, Ga_d_GW, Zn, O and H, at 450 eV, in a periodic amorphous cell of about 72 metal atoms, made self-consistent at the one k-point (¼, ¼, ¼). Each run begins with a rough one in PBEsol, which in a charged cell gives a BRMIX warning, as it starts from neutral atoms. Every run is a single point at a structure that r²SCAN relaxed in our DFT code, in a cell that a learned potential had quenched. A defect's structure is a minimum from a search about one site. It needn't be the lowest there, nor its charge the stable one. The cell has one defect for about 100 O, and a uniform background cancels any charge. Its O are matched to the perfect film's by the least movement, which also names any vacant site, and a distance from the defect is from the nearest of that site and its H. r²SCAN and LAK are meta-GGAs, and HSE06 is a screened hybrid. A shift is a core electron's binding energy, as XPS sees it, less its element's mean in the perfect cell. An initial-state shift has no hole, and is that of the depth of r²SCAN's 1s level, for the metals too. A shift with the hole comes from the cost in total energy of taking an electron from one atom's O 1s, In 3d, Ga 2p or Zn 2p shell and out of the cell, while the valence electrons relax, without spin, and the atoms and the other core electrons are held. That cost less the 1s level's depth is set against its mean over eight O, or two atoms of that metal, drawn at random from the perfect cell, and the difference is added to the initial-state shift. A defect's cell is aligned with the perfect one on the levels of the half of the atoms that lie furthest from the defect. The atoms described are any hydroxyl's O, the nearest metal to any H on metal and, where electrons are trapped, the nearby metal or pair of metals whose spheres gain most s electrons in r²SCAN. Beside an H, those must also match the metals that hold the electrons in our DFT code. If that leaves no O or no metal, the most changed one is added, which is that within 4 Å whose 1s level the defect moves most, up or down. In, Ga and Zn count as bonded to O within 2.65, 2.35 and 2.5 Å, and to H within 2.45, 2.2 and 2.25, and H to O within 1.3.", "film's_making": "The film is modelled by 8 cubic, periodic and stoichiometric cells of 168 atoms, with no surface and no hydrogen of their own. A learned potential cooled each from a melt, at 10 K/ps from 1,900 to 700 K, at no pressure. r²SCAN relaxed the cells to zero pressure, though a cube keeps a shear stress of about 1 GPa, and aged them: it put a vacancy (neutral, and +2) or a proton at each O, or a hydride beside each metal atom, relaxed, undid that and relaxed again, and kept any form that was over 0.04 eV lower with no O–O or metal–metal bond. A wider search can still find lower ones. A sputtered or ALD film isn't made so, and its structure may differ.", "known_errors": "An initial-state shift can have the wrong sign beside a defect: in our first 450 or so defects, r²SCAN's hole added 0.4 to 1.0 eV at a hydroxyl, and took 0.3 to 1.0 eV from a metal with trapped electrons, 0.2 ± 0.1 from a hydride's metal and 0.1 ± 0.2 from an O beside a vacancy. Beside a charged defect that was alone, with no free carriers, the shifts would be roughly 0.2 eV higher for each positive charge and lower for each negative one, which can be 100% of them, and that isn't added. The few drawn atoms leave the zero of the shifts with a hole unsure by about 0.04 eV, or 8% of a shift of 0.5 eV. In five defects' cells, a cutoff of 600 eV or four k-points moved r²SCAN's shifts by at most 0.01 eV, or 2% of their mean size. Between gases, such shifts were within about 5% of those of PySCF with all electrons, though each metal had only two or three gases. No larger cell was tried, and no second code has repeated a film.", "lab_check": "Against hydroxyls' measured O 1s shifts in eight crystalline hydroxides and oxyhydroxides, r²SCAN's were 14% (0.16 eV) off on average, mostly too small, which passes our bar of 25%. LAK's and HSE06's were 12% off. In amorphous InGaZnO₄, ZnGa₂O₄ and ZnAl₂O₄, seven separations of O 1s from a metal's line, less the same in that metal's own oxide, were 92% (0.23 eV) off in r²SCAN, which misses that bar, though the sources themselves scatter by 0.1 to 0.3 eV. The shifts of metal–metal bonds in GaSe and InSe had the right sign and were 33% too small, but are too few for a test. No shift at a vacancy or a hydride was checked.", "series": "XPS shifts: added H atoms in amorphous InGaZnO₄", "cell": {"name": "cell 1, site 97", "atoms_with_no_defect": "In24 Ga24 Zn24 O96", "side_Å": 12.93, "film's_density_g/cm³": 5.84}, "charge": "−1", "hydrogen_is": "H on metal", "atoms_within_4_Å_of_the_defect_or_described_below,_by_their_numbers_in_this_cell,_xyz_in_Å": "H 168: 0.00 0.00 0.00; Zn 66: -0.90 -0.25 -1.28; Zn 55: 0.59 1.54 0.55; O 90: 2.31 0.71 -0.07; Ga 45: 2.21 -1.13 0.05; O 153: -2.01 -1.59 -0.12; O 135: 1.00 -2.32 0.77; Ga 32: -0.44 -2.74 -0.28; O 116: -0.93 2.64 0.05; O 97: -0.11 -2.01 -2.02; O 114: -1.76 0.89 2.30; O 123: 1.14 1.54 2.37; O 149: -1.86 0.87 -2.40; In 21: -3.08 -0.53 1.54; Ga 24: -2.28 2.36 1.24; O 150: 1.07 1.11 -3.20; O 74: 2.71 -1.58 -1.68; In 20: 2.62 1.77 -1.84; In 5: -0.19 0.53 3.66; O 161: 1.67 3.32 -0.60; O 132: 1.29 -0.95 3.47; O 84: -3.62 1.27 0.44; Ga 33: -0.70 1.83 -3.45", "about_this_form": ["This form came from a search for H on metal, which usually isn't the lowest at this charge: in r²SCAN a hydroxyl beside a metal–metal bond is often lower.", "The film doesn't go back once this defect is undone, so its changes include a lasting rearrangement."], "atoms": [{"line": "O 1s of atom 90", "is": "the most changed O within 4 Å", "neighbours_(and_how_many_O_each_metal_has)": "Ga at 1.85 Å (4 O), Zn at 2.00 Å (4 O), In at 2.09 Å (6 O), Zn at 2.14 Å (5 O)", "from_the_defect_Å": 2.42, "in_the_perfect_film": "Ga at 1.86 Å (4 O), Zn at 1.97 Å (4 O), Zn at 2.03 Å (4 O), In at 2.25 Å (6 O)", "moved_from_there_Å": 1.4, "initial-state_shift_in_r²SCAN_eV": -0.14, "of_which_the_change_from_the_perfect_film_eV": -0.89, "shift_with_the_hole_eV": {"r²SCAN": -0.09, "LAK": -0.12, "HSE06": -0.09}}, {"line": "Zn 2p of atom 66", "is": "the nearest metal to an H on metal", "neighbours": "O at 1.86, 2.07 and 2.10 Å; H at 1.59 Å; nearest metal Ga at 2.72 Å", "from_the_defect_Å": 1.59, "in_the_perfect_film": "O at 1.86, 2.01, 2.03 and 2.12 Å; nearest metal Ga at 2.77 Å", "moved_from_there_Å": 0.25, "initial-state_shift_in_r²SCAN_eV": 0.87, "of_which_the_change_from_the_perfect_film_eV": 0.26, "shift_with_the_hole_eV": {"r²SCAN": 0.52, "LAK": 0.5, "HSE06": 0.49}}], "other_atoms_within_4_Å": {"columns": "the atom (and its neighbours), its distance from the defect in Å, its initial-state shift in r²SCAN, and the change in that from the perfect film, in eV", "rows": ["Zn 55 (4 O and 1 H, was 4 O) 1.74 0.10 -0.05", "Ga 45 (4 O) 2.48 0.00 -0.02", "O 153 (InGa2Zn) 2.57 0.67 -0.13", "O 135 (InGa2) 2.64 0.26 -0.07", "Ga 32 (4 O) 2.79 0.35 -0.01", "O 116 (InGaZn) 2.80 -0.41 -0.11", "O 97 (InGa2Zn) 2.85 0.53 -0.07", "O 114 (In2Ga) 3.03 0.03 -0.19", "O 123 (InGaZn) 3.05 -0.63 -0.35", "O 149 (InGaZn) 3.16 0.04 0.05", "In 21 (5 O) 3.48 0.49 0.00", "Ga 24 (4 O) 3.51 -0.07 -0.07", "O 150 (InGa2) 3.55 0.76 0.12", "O 74 (Ga3) 3.56 0.09 0.00", "In 20 (6 O) 3.66 0.29 -0.43", "In 5 (5 O) 3.71 -0.17 -0.09", "O 161 (In2GaZn) 3.77 0.18 -0.39", "O 132 (In2Ga) 3.82 -0.56 -0.17", "O 84 (In2GaZn) 3.86 0.30 -0.07", "Ga 33 (4 O) 3.97 -0.06 0.07"]}, "initial-state_shifts_in_r²SCAN_of_the_cell's_96_O": {"mean_change_from_the_perfect_film_of_the_13_within_4_Å_eV": -0.17, "greatest_eV": {"here": 0.76, "at_the_same_sites_in_the_perfect_film": 0.9}, "number_over_+0.8_eV": {"here": 0, "at_the_same_sites_in_the_perfect_film": 1}}, "rough_addition_to_the_shifts_beside_the_defect_if_it_were_alone,_with_no_background_or_free_carriers,_as_a_point_charge_in_the_film's_calculated_static_permittivity_eV": -0.2, "mean_seconds_for_one_hole_on_16_vCPUs,_with_the_last_two_starting_from_r²SCAN's_orbitals": {"the start in PBEsol": 316, "r²SCAN": 484, "LAK": 522, "HSE06": 2902}, "run_times": ["r²SCAN ground state, with core levels and field gradients, in VASP, 2 runs (168 to 169 atoms): 478 to 577 s each on 16 vCPUs (AMD EPYC, Intel Xeon).", "single points with a core hole in r²SCAN, then LAK, then HSE06, in VASP, 2 runs (169 atoms): 3,624 to 4,828 s each on 16 vCPUs (AMD EPYC, Intel Xeon).", "LAK ground state, with core levels and field gradients, in VASP (169 atoms): 1,203 s on 16 vCPUs (Intel Xeon).", "HSE06 ground state, with core levels and field gradients, in VASP (169 atoms): 4,114 s on 16 vCPUs (AMD EPYC)."]}